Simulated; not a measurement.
{"formula": "Cs5BiMo4O16", "space_group": "C2/c", "property": "spin–orbit splittings at the band edges", "method": {"name": "r²SCAN with spin–orbit coupling", "program": "dft", "known_error": "In our tests on 11 semiconductors with no atom heavier than tellurium, r²SCAN's split-off energies were typically 5% under the measured ones (in Carrier and Wei, arXiv:cond-mat/0403409), while its gaps are usually too narrow, and its spin splittings have had only one test against measurement (Sakano et al., arXiv:1205.3005)."}, "notes": ["The bands, and so the gap, were made self-consistent with spin–orbit coupling, with no atom moved.", "The crystal has an inversion, which with time reversal keeps every level twofold, so no band's spins are split.", "Coordinates of k are in the reciprocal axes of the conventional cell.", "The remaining notes are on the crystal's structure and ground state.", "With spin–orbit coupling a gap in r²SCAN is usually too narrow, so it needn't be nearer the real one than the gap without."], "caution": "The crystal's structure or ground state is in some doubt; see the notes after the results.", "structure": {"cell": {"a": 8.393, "b": 25.449, "c": 10.475, "beta": 109.98}, "sites": [["Cs", "4e", 0, 0.0606, 0.25], ["Cs", "8f", 0.1106, 0.4405, 0.9434], ["Cs", "8f", 0.121, 0.1879, 0.948], ["Bi", "4e", 0, 0.3043, 0.25], ["Mo", "8f", 0.2094, 0.3122, 0.6386], ["Mo", "8f", 0.2247, 0.0725, 0.6468], ["O", "8f", 0.0027, 0.0753, 0.5799], ["O", "8f", 0.0268, 0.31, 0.4829], ["O", "8f", 0.1084, 0.1792, 0.4024], ["O", "8f", 0.1918, 0.363, 0.7453], ["O", "8f", 0.1893, 0.3658, 0.2648], ["O", "8f", 0.1996, 0.4388, 0.4862], ["O", "8f", 0.2119, 0.4809, 0.2419], ["O", "8f", 0.2284, 0.2511, 0.727]], "relaxed_in": "r²SCAN", "starting_structure": "a calculated one from the Materials Project"}, "values": {"r²SCAN_gap_without_the_coupling_eV": 4.03, "r²SCAN_gap_with_the_coupling_eV": 3.58, "valence_top_at": "zone-boundary point k = (0.5, 0.5, −0.5)", "conduction_bottom_at": "Γ", "valence_spin_splitting_meV": 0, "valence_spin_splitting_coefficient_α_eV_Å": 0, "conduction_spin_splitting_meV": 0, "conduction_spin_splitting_coefficient_α_eV_Å": 0}, "ground_state": {"method": "r²SCAN", "program": "dft", "energy_above_hull_meV_per_atom": 0, "magnetic_order": "none"}, "notes_on_the_results": {"notes": ["Without the coupling, the conduction edge at the zone-boundary point k = (0.5, 0.5, −0.5) has three levels within 334 meV. With it, the second pair of levels there lies 155 meV higher than the first, and the third 644 meV higher. The closest fit to one threefold level has a split-off energy of 512 meV, with the reverse of the coupling's sign in p orbitals. That doesn't count as a value, since levels so far apart may be unrelated, and fit by chance.", "Without the coupling, the valence edge isn't a threefold level that lies clear of the other bands, so it gets no split-off energy.", "The remaining notes are on the crystal's structure and ground state.", "The ground state's band edges weren't searched for again with spin–orbit coupling, so its gap with that may be too wide.", "Without spin–orbit coupling, a wide gap in r²SCAN of an oxide of Bi is typically within about 10% of the measured edge of absorption."]}, "run_times": {"this_property": ["r²SCAN+SOC single point with band energies (52 atoms, 10 k-points, with a search for the band edges over many further k-points): 92 s on 16 vCPUs (AMD EPYC)."]}}